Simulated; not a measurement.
{"formula": "MnTa2O6", "space_group": "P4_2/mnm", "property": "relaxed structure and formation energy", "method": {"name": "r²SCAN+U (U = 1.7 eV on Mn)", "program": "dft", "known_error": "On oxides and halides with a U in our tests, it missed measured formation enthalpies by 0.03 eV per atom and volumes by 1% on average. Its competing phases and elements may have used any of our builds. Put on one zero, their energies agreed within 0.13 meV per atom in nine of ten, but about one magnetic run in fifty ended in another state."}, "notes": ["A learned potential took the relaxation's first steps, and DFT finished it. No distortion of lower symmetry was looked for, except any that an order of spins or orbitals brings, so the crystal may be unstable against one.", "The values with spin–orbit coupling rest on a further run, with no atom moved and the spins started along c. All the others leave it out.", "The hull is built from a list of measured and predicted phases of these elements, in the same method. Most of those were relaxed by a learned potential and then loosely by DFT, which in a few left the potential's cell as it was.", "The energies of the metals with a U, and of O₂, F₂ and Cl₂, each have a shift that is fitted to measured formation enthalpies.", "A label such as O1 counts that element's sites, in the structure's order.", "The formation energy is relative to Mn's fitted energy, bcc Ta and O₂'s fitted energy.", "The relaxed crystal is itself among the listed phases, one from the Materials Project.", "Its gap is called direct or indirect in the zone of the magnetic cell, which is twice as large as the crystal's primitive cell and folds its bands.", "In our tests on oxides of divalent Mn or Ni, the gap in r²SCAN with a U was mostly too narrow, by up to 1.8 eV.", "r²SCAN+U can choose the wrong magnetic order, or give one to a crystal that really has none."], "values": {"formation_energy_eV_per_atom": -2.992, "energy_above_hull_meV_per_atom": 10, "band_gap_eV": 2.31, "gap_is_direct": true, "least_direct_gap_eV": 2.31, "density_g_per_cm3": 8.0, "volume_Å3_per_atom": 11.82, "magnetic_order": "antiferromagnetic", "kind_of_order_is_decided_in_this_method": true, "net_moment_μB_per_formula_unit": 0.0, "formation_energy_with_spin_orbit_eV_per_atom": -2.989, "band_gap_with_spin_orbit_eV": 2.31, "dimensions_of_bonding": 3, "is_polar": false, "nearest_neighbours_Å": {"Ta–O": 1.98, "Mn–O": 2.13}, "neighbours": {"Mn": "6 O (2 at 2.13 and 4 at 2.20 Å) [MnO₆ octahedron, angles 79 to 101°]", "Ta": "6 O (4 at 1.98 and 2 at 2.00 Å) [TaO₆ octahedron, angles 77 to 96°]", "O1": "2 Ta at 2.00 Å and 1 Mn at 2.13 Å", "O2": "2 Ta at 1.98 Å (139° apart) and 1 Mn at 2.20 Å"}, "shortest_distances_of_other_pairs_Å": {"Mn–Ta": 3.1, "Ta–Ta": 3.12}, "lowest_mixture_of_other_formulas": [{"formula": "Ta2O5", "space_group": "C2/c", "share_of_atoms": 0.518, "formation_energy_eV_per_atom": -3.196, "structure_is_by_analogy": true}, {"formula": "Mn3Ta2O8", "space_group": "C2/c", "share_of_atoms": 0.481, "formation_energy_eV_per_atom": -2.702, "structure_is_by_analogy": true}], "energy_above_that_mixture_meV_per_atom": -34}, "measured": ["Measured on MnTa2O6 (columbite, Pbcn): density 8.02 g/cm³ (X-ray density).", "Measured on MnTa2O6 (tantalite, Pbcn): density 8.1 g/cm³.", "Measured on Ta2MnO6 (Pbcn): volume 11.71 Å³/atom (diffraction)."], "structure": {"cell": {"a": 4.78, "c": 9.316}, "sites": [["Mn", "2a", 0, 0, 0], ["Ta", "4e", 0, 0, 0.3324], ["O", "4f", 0.315, 0.315, 0], ["O", "8j", 0.2929, 0.2929, 0.3182]], "relaxed_in": "r²SCAN+U (U = 1.7 eV on Mn)", "before_relaxation": {"source": "a guess, made by putting other elements into another crystal's structure, and relaxing or resizing it with learned potentials", "space_group": "P2_1/c", "cell": {"a": 4.773, "b": 4.781, "c": 10.384, "beta": 116.82}, "sites": [["Mn", "2a", 0, 0, 0], ["Ta", "4e", 0.3314, 0.0021, 0.3324], ["O", "4e", 0.0254, 0.7071, 0.32], ["O", "4e", 0.3144, 0.1869, 0.501], ["O", "4e", 0.3862, 0.7057, 0.6797]]}}, "notes_on_the_results": {"notes": ["The crystal's relaxation began in space group P2_1/c with 18 atoms in the primitive cell, and ended within 0.03 Å of the higher symmetry of space group P4_2/mnm.", "Through its 6 O, Mn shares edges with 2 Ta, and corners with 8 Ta. Through its 6 O, Ta shares edges with 1 Mn and 1 Ta, and corners with 4 Mn and 4 Ta (Ta–O–Ta 139°).", "The crystal lies 10 meV per atom above another structure of this formula, a measured one (COD 8103683) in space group Pbcn. That structure has a formation energy of −3.002 eV per atom and 11.8 Å³ per atom, and is listed with 36 atoms in its primitive cell. On its own mesh of k-points, that structure's gap is 3.2 eV in r²SCAN+U (a full calculation may find another magnetic order, and a gap that differs by about 1 eV).", "The Mn₃Ta₂O₈ in the mixture lies 18 meV per atom below a measured form, which is in space group I4_1/a (COD 4343261).", "Occupations of the d shells' natural orbitals, out of 1 for each spin, with U = 1.7 eV on Mn: Mn, majority 1.00 × 2, 0.99, 0.98 × 2 and minority 0.09 × 2, 0.03 × 2, 0.02."]}, "run_times": {"relaxation_and_ground_state": ["The learned potential PET-OMat, first guess at the structure, which DFT may not use (18 atoms): 12 s on 4 vCPUs (AMD EPYC).", "r²SCAN+U single point, 3 runs (18 atoms, spin-polarised): from 10 s (48 k-points) to 16 s (64 k-points, light settings) on 4 vCPUs (AMD EPYC), summing to 39 s.", "r²SCAN+U single point, 5 runs (spin-polarised): from 8 s (18 atoms, 48 k-points, light settings) to 25 s (36 atoms, 90 k-points) on 16 vCPUs (AMD EPYC), summing to 71 s.", "r²SCAN+U relaxation, 5 runs (spin-polarised): from 17 s (18 atoms, 180 k-points, 2 steps) to 33 s (18 atoms, 48 k-points, 9 steps) on 16 vCPUs (AMD EPYC), summing to 2.1 min.", "r²SCAN+U single point with band energies, 3 runs (36 atoms, spin-polarised): from 18 s (16 k-points, bands at 12 k-points) to 92 s (90 k-points, bands at 59 k-points) on 16 vCPUs (AMD EPYC), summing to 2.4 min.", "r²SCAN+U+SOC single point with band energies (36 atoms, 16 k-points, bands at 12 k-points): 43 s on 16 vCPUs (AMD EPYC).", "Together these used 1.8 vCPU-hours."]}}